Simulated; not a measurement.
{"material": "amorphous HfAl₂O₅", "defect": "Ca in place of Al", "method": "These results are calculated by density functional theory, in the hybrid HSE06 unless a key names another functional. The film is modelled by 6 periodic cells, with no surface, which were chosen from 8 for a low energy and a wide gap. First the learned potential PET-MAD-S 1.6 quenched them from the melt at about 70 K/ps, with springs to keep hot anions from pairing. r²SCAN then aged each by keeping whichever of over 100 local disturbances lowered it, and r²SCAN+rVV10 relaxed it to zero stress. Plain r²SCAN then relaxed its atoms once more. Each site is a random Al atom of a cell. The film only relaxes about the defect, and isn't melted or annealed with it, so an impurity that was there during growth may be bonded otherwise. Our plane-wave PAW DFT code relaxed each charge at fixed volume and spin, first in r²SCAN (500 eV) from distorted starts and from the neighbouring charges' structures, and then in HSE06 (450 eV) from the best of those, at the k-point (¼, ¼, ¼), with Γ too for the band edges. Spin–orbit coupling and zero-point motion are left out. Charged cells have Kumagai and Oba's correction, and vertical levels that of Gake et al., both in our own code, with the film's dielectric constants from perturbation theory in r²SCAN, at Γ in one to three of its cells.", "known_error": "In our tests, mostly on vacancies, H and main-group guests in oxides and nitrides, a site's thermodynamic level in HSE06 moved by 0.05 eV in VASP at the same structures (root mean square), by 0.2 in a cell four times as large, and by 0.2 with 60% more starts, which moved a mean of six sites by 0.1. Most hardly moved, and a few by 1 eV or more. Those starts moved HSE06's vertical levels by 0.4 eV, and formation energies in both HSE06 and r²SCAN by 0.2, apart from two sites in Si₃N₄. Where we compared them, HSE06's gaps of such cells lay from about 1.5 eV under measured ones (SiO₂ and AlN) to about 1 over (Nb₂O₅), so whether a level near an edge is in a real film's gap isn't settled.", "check_against_measurements": "In HSE06, eleven vertical levels in amorphous oxides were 0.9 eV from measured absorption, photoemission and detrapping energies (root mean square), which misses our bar of 0.6, though an absorption also has the attraction that these leave out. The error in a change was 1.2 eV, against 2.1 for predicting none. HSE06's thermodynamic levels in two silicate glasses failed against redox potentials in melts: under 80% of pairs were in order, and changes were worse than predicting none. A melt compensates each charge and these cells don't, and the errors follow the defect's charge, by about 1 eV for each unit.", "definitions": "A level is the Fermi level at which two relaxed charges are equal in energy, whatever barrier lies between them. A vertical level keeps the atoms of its first charge, and has no attraction between electron and hole. Each method's edges are its own highest filled and lowest empty levels of the same cell with nothing added. They can be tail states, and they and the film's own traps can lie on the miscoordinated atoms that a fast quench leaves. U is the level at which a charge gains an electron less that at which it loses one. It is given only at sites where every carrier is on or beside the defect, and the spin on the Ca changes in both steps with no bond between anions made or broken, so its mean needn't be the difference of the mean levels. A carrier counts as spread if under about half of it lies in a sphere of 15 atoms' volume. So small a cell can't hold a shallow, hydrogen-like state. A state with no unpaired electron is spin-restricted. Each method has its own state of each charge, which is the lowest that it found, except that one with a spread carrier has to be 0.7 eV lower to count, and one with a carrier trapped elsewhere 0.5 eV. Charges that weren't tried can be lower, as the film itself can trap further carriers. A bond is any contact within 0.45 Å of the covalent radii's sum that no third atom bridges at over 80°. Formation energies have the Fermi level at the method's own valence edge, and exchange atoms with fcc Ca and fcc Al. They leave out what the glass itself gained, where undoing the defect shows a gain. If the Ca held all the change, its formal valence would be the charge plus 3. An atom's spin or share is that in its Voronoi cell.", "charges_tried": ["0", "−1"], "site": "1 of 6", "place_angstrom": [8.38, 9.15, 2.15], "bonds_of_the_Al_that_was_there_in_r2scan": "O at 1.72, O at 1.76, O at 1.77, O at 1.77 Å", "the_host_cells_atoms_by_number_of_bonds_in_r2scan": {"Al": {"4": 7, "5": 19, "6": 2}, "Hf": {"5": 1, "6": 4, "7": 8, "8": 1}, "O": {"2": 2, "3": 48, "4": 20}}, "structure_before_relaxing_made_from_the_r2scan_host": {"lattice_angstrom": [[10.701, 0.429, -0.087], [0.432, 10.55, 0.058], [-0.091, 0.06, 11.03]], "positions_angstrom": {"Al1": [8.18, 1.33, 3.96], "Al2": [1.84, 8.14, 5.42], "Al3": [6.03, 7.65, 1.26], "Al4": [7.5, 6.1, 3.25], "Al5": [4.05, 1.26, 1.24], "Al6": [1.04, 1.0, 4.58], "Al7": [5.02, 3.07, 10.17], "Al8": [5.67, 1.06, 7.17], "Al9": [3.54, 5.79, 11.49], "Al10": [9.41, 4.62, 0.32], "Al11": [4.93, 4.91, 3.36], "Al12": [7.87, 7.43, 9.69], "Al13": [9.04, 1.75, 6.68], "Al14": [6.92, 3.25, 7.72], "Al15": [5.75, 8.58, 8.24], "Al16": [3.57, 0.97, 8.9], "Al17": [7.53, 7.32, 6.59], "Al18": [1.52, 2.68, 6.97], "Al19": [4.56, 9.72, 5.93], "Al20": [3.55, 9.8, 3.42], "Al21": [6.75, 5.09, 10.49], "Al22": [5.56, 7.41, 4.66], "Al23": [1.27, 4.99, 5.55], "Al24": [7.17, 3.0, 2.05], "Al25": [10.53, 2.21, 2.16], "Al26": [9.54, 9.46, 4.95], "Al27": [5.02, 1.67, 4.08], "Hf28": [1.59, 10.29, 7.63], "Hf29": [3.28, 8.94, -0.15], "Hf30": [6.68, 10.73, 10.71], "Hf31": [8.6, 4.65, 5.59], "Hf32": [10.26, 10.85, 10.45], "Hf33": [10.01, 4.77, 8.39], "Hf34": [0.98, 8.99, 2.26], "Hf35": [10.34, 6.63, 2.71], "Hf36": [1.98, 3.88, 2.41], "Hf37": [4.54, 4.37, 6.23], "Hf38": [2.85, 7.07, 8.22], "Hf39": [10.35, 7.93, 7.48], "Hf40": [1.39, 2.87, 10.62], "Hf41": [0.49, 6.99, 10.68], "O42": [7.77, 4.12, 0.75], "O43": [2.21, -0.12, 9.38], "O44": [5.91, 6.91, 2.87], "O45": [2.28, 8.47, 3.8], "O46": [3.92, 5.57, 7.66], "O47": [8.78, 2.19, 2.43], "O48": [4.36, 7.45, 0.81], "O49": [1.09, 3.23, 8.57], "O50": [11.25, 6.41, 8.71], "O51": [6.91, 9.18, 9.52], "O52": [6.84, 9.27, 1.28], "O53": [7.34, 1.5, 7.35], "O54": [7.25, 6.62, 4.98], "O55": [9.96, 6.26, 0.68], "O56": [0.4, 1.39, 6.24], "O57": [4.9, 4.82, 10.82], "O58": [1.22, 8.4, 8.51], "O59": [2.63, 2.28, 1.32], "O60": [0.47, 9.01, 6.15], "O61": [5.11, 2.75, 7.21], "O62": [5.61, 2.14, 0.77], "O63": [2.95, 10.68, 4.95], "O64": [8.56, 2.8, 5.08], "O65": [6.7, 4.52, 6.45], "O66": [4.15, 0.7, 2.89], "O67": [4.6, 5.9, 4.83], "O68": [1.1, 2.42, 3.57], "O69": [1.18, 7.02, 1.69], "O70": [2.02, 4.62, 0.33], "O71": [8.42, 10.05, 3.61], "O72": [3.07, 8.68, 6.64], "O73": [6.48, 3.74, 9.33], "O74": [4.26, 8.16, 9.1], "O75": [5.04, 10.22, 7.71], "O76": [9.79, 9.53, 1.17], "O77": [8.03, 0.95, 10.65], "O78": [5.19, 0.65, 5.5], "O79": [3.66, 5.06, 2.17], "O80": [6.91, 6.78, 0.01], "O81": [4.58, 10.53, 11.15], "O82": [8.78, 3.42, 7.53], "O83": [1.17, 5.21, 3.82], "O84": [10.11, 3.74, 10.13], "O85": [3.32, 2.5, 9.88], "O86": [9.06, 6.25, 7.04], "O87": [5.36, 1.34, 9.22], "O88": [10.69, 4.52, 6.23], "O89": [0.11, 0.19, 3.27], "O90": [10.96, 1.52, 0.46], "O91": [6.58, 1.87, 3.36], "O92": [1.4, 6.61, 6.29], "O93": [8.47, 5.59, 9.7], "O94": [8.94, 0.54, 5.42], "O95": [8.76, 8.59, 6.32], "O96": [2.52, 6.86, 10.29], "O97": [2.85, 9.69, 1.76], "O98": [2.57, 1.3, 7.43], "O99": [10.47, 8.35, 3.78], "O100": [6.9, 7.16, 8.23], "O101": [4.43, 3.36, 4.22], "O102": [6.62, 4.52, 2.99], "O103": [9.51, 8.24, 9.44], "O104": [2.5, 3.84, 6.05], "O105": [8.4, 7.4, 2.43], "O106": [5.84, 8.25, 6.37], "O107": [10.1, 0.73, 8.36], "O108": [1.08, 8.97, 11.05], "O109": [10.76, 3.94, 1.51], "O110": [9.09, 5.32, 3.73], "O111": [4.79, 8.92, 4.29], "Ca112": [8.38, 9.15, 2.15]}}, "gap_in_hse06_ev": 5.98, "gap_in_r2scan_ev": 4.72, "levels": [{"charges": "0/−1", "above_valence_edge_in_hse06_ev": 1.12, "below_conduction_edge_in_hse06_ev": 4.86, "above_valence_edge_in_r2scan_ev": 0.36, "notes_on_hse06": ["Here the spin changes on the atoms beside the Ca, and hardly on the Ca itself."]}], "vertical_levels": [{"from_charge": "0", "to_charge": "−1", "above_valence_edge_in_hse06_ev": 3.13, "below_conduction_edge_in_hse06_ev": 2.85}], "states_in_hse06": [{"charge": "0", "unpaired_electrons": 1, "carriers": "on or beside the defect", "lowest_of_the_charges_tried_at_fermi_levels": "below 1.12 eV", "formation_energy_in_r2scan_ev": 3.76, "bonds_of_the_added_Ca": "O at 2.16, O at 2.19, O at 2.25, O at 2.26, O at 2.53, O at 2.68 Å", "atoms_with_most_spin": [{"atom": "O71", "spin": 0.57, "from_the_added_atom_angstrom": 2.3, "bonds": "Al at 1.81, Al at 1.83, Ca at 2.25 Å"}, {"atom": "O94", "spin": 0.38, "from_the_added_atom_angstrom": 3.8, "bonds": "Al at 1.81, Al at 2.00, Al at 2.00, Al at 2.07 Å"}], "other_minima": [{"uncorrected_energy_over_this_in_hse06_ev": 0.33, "unpaired_electrons": 1}, {"uncorrected_energy_over_this_in_hse06_ev": 0.44, "unpaired_electrons": 1, "carriers": "some trapped elsewhere in the film"}], "unpaired_electrons_tried_in_either_method": [1], "starts": {"HSE06": 4, "r²SCAN": 12}, "largest_force_ev_per_angstrom": 0.037, "relaxed_positions_of_atoms_that_moved_over_0.15_angstrom": {"Al1": [8.09, 1.63, 3.96], "Al5": [3.45, 0.77, 1.42], "Al6": [0.59, 0.92, 4.55], "Al13": [9.17, 1.77, 6.79], "Al19": [4.76, 9.6, 6.06], "Al20": [3.42, 9.8, 3.65], "Al24": [7.04, 2.99, 1.88], "Al25": [10.45, 2.14, 1.98], "Al26": [9.67, 9.47, 5.04], "Hf28": [1.73, 10.3, 7.49], "Hf29": [3.43, 8.82, -0.29], "Hf32": [10.32, 10.65, 10.31], "Hf34": [1.11, 8.91, 2.17], "Hf35": [10.18, 6.7, 2.66], "Hf36": [1.83, 3.83, 2.42], "O52": [6.48, 9.35, 1.29], "O56": [0.4, 1.51, 6.35], "O59": [2.45, 2.17, 1.32], "O62": [5.88, 2.16, 0.66], "O63": [2.47, 10.55, 5.02], "O66": [3.96, 0.75, 3.08], "O68": [0.85, 2.34, 3.54], "O71": [8.32, 10.4, 4.24], "O75": [5.17, 10.14, 7.76], "O76": [10.12, 9.07, 0.83], "O77": [8.12, 0.55, 10.91], "O81": [4.44, 10.65, 11.03], "O89": [0.03, 0.1, 2.95], "O90": [10.89, 1.47, 0.26], "O94": [9.52, 0.7, 5.13], "O97": [2.98, 9.78, 1.84], "O99": [10.27, 8.52, 3.62], "O105": [8.25, 7.31, 2.33], "O107": [10.07, 0.66, 8.21], "O108": [1.37, 8.98, 11.03], "O109": [10.7, 3.86, 1.4], "Ca112": [8.48, 9.55, 2.16]}}, {"charge": "−1", "unpaired_electrons": 0, "lowest_of_the_charges_tried_at_fermi_levels": "above 1.12 eV", "formation_energy_in_r2scan_ev": 4.11, "correction_included_in_hse06_ev": -0.03, "bonds_of_the_added_Ca": "O at 2.12, O at 2.20, O at 2.20, O at 2.25, O at 2.55, O at 2.73 Å", "unpaired_electrons_tried_in_either_method": [0], "starts": {"HSE06": 1, "r²SCAN": 8}, "largest_force_ev_per_angstrom": 0.025, "relaxed_positions_of_atoms_that_moved_over_0.15_angstrom": {"Al1": [8.1, 1.46, 4.01], "Al5": [3.46, 0.76, 1.43], "Al6": [0.55, 0.94, 4.62], "Al13": [9.2, 1.76, 6.75], "Al16": [3.58, 0.98, 9.06], "Al18": [1.73, 2.68, 7.04], "Al19": [4.76, 9.59, 6.07], "Al20": [3.4, 9.81, 3.67], "Al24": [7.08, 2.95, 1.93], "Al25": [10.45, 2.11, 2.01], "Hf28": [1.73, 10.31, 7.5], "Hf29": [3.43, 8.8, -0.27], "Hf32": [10.32, 10.64, 10.3], "Hf34": [1.1, 8.91, 2.18], "Hf35": [10.18, 6.71, 2.67], "Hf36": [1.82, 3.81, 2.44], "O52": [6.44, 9.33, 1.25], "O56": [0.47, 1.58, 6.43], "O59": [2.45, 2.15, 1.34], "O62": [5.9, 2.14, 0.68], "O63": [2.45, 10.54, 5.06], "O64": [8.41, 2.8, 5.17], "O66": [3.95, 0.75, 3.1], "O68": [0.85, 2.35, 3.58], "O71": [8.18, 10.26, 4.13], "O75": [5.19, 10.12, 7.77], "O76": [10.12, 9.06, 0.82], "O77": [8.12, 0.54, 10.87], "O79": [3.59, 4.93, 2.23], "O81": [4.43, 10.66, 11.01], "O88": [10.62, 4.65, 6.2], "O89": [0.08, 0.1, 2.96], "O90": [10.89, 1.46, 0.27], "O94": [9.58, 0.78, 5.15], "O97": [3.0, 9.76, 1.84], "O98": [2.77, 1.33, 7.46], "O99": [10.28, 8.52, 3.61], "O105": [8.25, 7.27, 2.29], "O107": [10.08, 0.66, 8.21], "O108": [1.37, 8.98, 11.04], "O109": [10.71, 3.83, 1.4], "Ca112": [8.43, 9.51, 2.16]}}]}